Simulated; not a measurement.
{"formula": "Er3O2F5", "space_group": "Pnma", "property": "lattice thermal conductivity", "of": {"temperature_K": 600}, "method": {"name": "the phonons' Boltzmann equation with three-phonon, four-phonon and isotope scattering, and wave-like tunnelling between branches, on forces from r²SCAN", "program": "Our DFT code, phono3py 4.13 and FourPhonon 1.3, with our own scripts for the force constants", "known_error": "In our test of r²SCAN near 300 K on 7 crystals with such strongly damped phonons, it was typically a factor of 1.4 from the measured value, and mostly too low."}, "notes": ["The crystal is taken as perfectly ordered, and any mixing of its elements on one kind of site, as in a solid solution, would usually lower the conductivity, and greatly if their masses differ widely.", "The conductivity is a mean over directions, for the perfect lattice as it is at 0 K, whether or not that survives to this temperature.", "The force constants were fitted to the forces in 36 randomly displaced supercells, with Born charges found by perturbation theory in our DFT code with r²SCAN.", "The strongest bonds set the cubic forces' share, which says little of a loosely held atom.", "The carriers' medians are weighted by the heat that each mode carries, and that of the free path needn't be the product of the other two. These medians follow whichever modes still carry the heat, so more scattering can raise them.", "Branches are counted from the lowest at each wavevector.", "The phonons' mesh has 105 wavevectors, and a listed mode's share of the heat is that of all its equivalent wavevectors together. The modes nearest Γ also stand for the longer waves that the mesh misses, so their shares, and those of the lowest frequencies, depend on the mesh. The four-phonon rates are sampled at random, so the lifetime and share of a mode that is scattered mostly that way can be far off.", "Tunnelling between branches is in the conductivity, and is left out of the shares of the heat and of the medians.", "The 4f levels of Er, which scatter phonons and hold heat in a real crystal, are left out.", "An element's sites are numbered in the order in which the structure lists them.", "Wavevectors q are in the reciprocal axes of the conventional cell.", "Our tests of these vibrations against measurement had no crystal with a partly filled 4f shell in the core.", "The remaining notes are on the crystal's structure and ground state.", "Er is calculated as trivalent, with its 4f electrons held in the core, so their moment and levels are left out. Its PAW file is pslibrary's, regenerated with an added f projector that was set by agreement with VASP.", "The gap in r²SCAN is usually too narrow, but the 4f levels that are left out, above all Pr's and Tb's, can really lie inside a wide gap, and make the real one narrower still."], "caution": "Some of these results are doubtful; see the notes after them.", "structure": {"cell": {"a": 5.557, "b": 16.897, "c": 5.294}, "sites": [["Er", "4c", 0.2383, 0.25, 0.0415], ["Er", "8d", 0.1737, 0.0972, 0.4622], ["O", "8d", 0.0378, 0.6684, 0.7973], ["F", "4c", 0.1134, 0.25, 0.6385], ["F", "8d", 0.115, 0.5137, 0.7158], ["F", "8d", 0.1646, 0.6261, 0.3269]], "relaxed_in": "r²SCAN", "starting_structure": "a calculated one from the Materials Project"}, "values": {"conductivity_W_per_m_K": 1.5, "conductivity_by_axis_W_per_m_K": {"a": 1.8, "b": 1.3, "c": 1.4}, "isotopically_pure_conductivity_W_per_m_K": 1.5, "conductivity_in_100_nm_grains_W_per_m_K": 1.4, "conductivity_by_axis_within_one_100_nm_grain_W_per_m_K": {"a": 1.6, "b": 1.2, "c": 1.3}, "frequency_below_which_heat_is_carried_in_100_nm_grains_cm-1": {"50%": 60, "90%": 206}, "percent_of_heat_by_the_lowest_three_branches_in_100_nm_grains": 46, "lattice_thermal_diffusivity_mm2_per_s": 0.47, "isochoric_heat_capacity_MJ_per_m3_K": 3.18, "heat_carriers": {"median_free_path_nm": 7.1, "median_speed_km_per_s": 2.3, "median_lifetime_ps": 2.9, "percent_of_heat_capacity_that_carries_half_the_heat": 0.7}, "frequency_below_which_heat_is_carried_cm-1": {"50%": 54, "90%": 190}, "percent_of_heat_by_frequency_cm-1": {"0 to 50": 48, "50 to 100": 28, "100 to 150": 10, "150 to 200": 5, "200 to 250": 2, "250 to 300": 1, "300 to 350": 1, "over 350": 5}, "percent_of_heat_by_branch": {"1": 14, "2": 29, "3": 9, "4": 7, "5": 5, "6": 3, "7 to 120": 34}, "modes_that_carry_the_most_heat": [{"branch": 2, "at": "q = (1/5, 0, 1/7)", "equivalent_wavevectors": 4, "frequency_cm-1": 39, "speed_km_per_s": 2.5, "lifetime_ps": 15, "percent_of_heat": 6.0}, {"branch": 2, "at": "q = (0, 0, 1/7)", "equivalent_wavevectors": 2, "frequency_cm-1": 28, "speed_km_per_s": 3.0, "lifetime_ps": 14, "percent_of_heat": 4.1}, {"branch": 2, "at": "q = (0, 1/3, 0)", "equivalent_wavevectors": 2, "frequency_cm-1": 17, "speed_km_per_s": 2.5, "lifetime_ps": 30, "percent_of_heat": 4.0}, {"branch": 3, "at": "q = (0, 0, 1/7)", "equivalent_wavevectors": 2, "frequency_cm-1": 42, "speed_km_per_s": 4.4, "lifetime_ps": 6.4, "percent_of_heat": 4.0}, {"branch": 2, "at": "q = (0, 1/3, 1/7)", "equivalent_wavevectors": 4, "frequency_cm-1": 33, "speed_km_per_s": 2.8, "lifetime_ps": 8.8, "percent_of_heat": 3.8}, {"branch": 2, "at": "q = (1/5, 0, 0)", "equivalent_wavevectors": 2, "frequency_cm-1": 37, "speed_km_per_s": 3.0, "lifetime_ps": 8.0, "percent_of_heat": 3.2}, {"branch": 2, "at": "q = (1/5, 1/3, 1/7)", "equivalent_wavevectors": 8, "frequency_cm-1": 42, "speed_km_per_s": 2.3, "lifetime_ps": 5.2, "percent_of_heat": 3.1}, {"branch": 1, "at": "q = (1/5, 0, 0)", "equivalent_wavevectors": 2, "frequency_cm-1": 31, "speed_km_per_s": 2.7, "lifetime_ps": 8.4, "percent_of_heat": 2.9}], "heat_capacity_weighted_anharmonic_linewidth_percent_of_frequency": 6.4, "cubic_forces_at_classical_thermal_displacements_percent_of_harmonic": 21, "four_phonon_percent_of_heat_carrying_phonons_scattering": 25, "tunnelling_percent_of_conductivity": 41}, "ground_state": {"method": "r²SCAN", "program": "our DFT code", "energy_above_hull_meV_per_atom": 0, "magnetic_order_without_4f_moments": "none"}, "notes_on_the_results": {"notes": ["The conductivity would be 33% higher without four-phonon scattering, and unchanged in the relaxation-time approximation.", "Our own correction for the longest sound waves, which phono3py's mesh samples poorly, gives 10% of the conductivity.", "The grains' walls are taken to scatter every phonon. The conductivity in grains includes 0.61 W/(m K) of tunnelling, which was calculated again with the walls' scattering added to the modes' widths. The values by axis within one grain include tunnelling.", "Tunnelling isn't calculated again for the mean values without four-phonon scattering and with one isotope of each element, but is held at 0.61 W/(m K).", "By the fitted force constants, the lowest optical mode at Γ is 39 cm⁻¹, with 77% of its kinetic energy on Er (76% on Er2) and 22% on F (11% on F2); and the lowest mode of the waves that double the cell, at q = (0, 1/2, 0), is 21 cm⁻¹, moving the atoms mostly along c, with 79% of its kinetic energy on Er (57% on Er2 and 22% on Er1) and 17% on F. Under 40 cm⁻¹ the fit can be off by tens of cm⁻¹, and can hide a weak instability. A mode can be low because its atoms are heavy, so these shares needn't show which atom is held most loosely.", "At 600 K its phonons are strongly damped. Heat then also shifts their frequencies, which is left out, and can change the value by a third or more.", "A separate calculation of its harmonic spectrum, by frozen waves, found no imaginary mode at its own wavevectors."]}, "run_times": {"this_property": ["Drawing of randomly displaced supercells: 3 s on 4 vCPUs (Intel Xeon).", "Our DFT code, r²SCAN single point, 40 runs: from 10 s (120 atoms, 2 k-points) to 53 s (200 atoms, 4 k-points) on 16 vCPUs (AMD EPYC), summing to 16 min.", "Our DFT code, r²SCAN DFPT permittivity and Born charges with their ground state (40 atoms, 18 k-points): 4.4 min on 16 vCPUs (AMD EPYC).", "phono3py and FourPhonon, phonon Boltzmann transport with three-phonon scattering and randomly sampled four-phonon processes, after a fit of force constants to given forces (40 atoms, 105 three-phonon q-points): 8.3 min on 16 vCPUs (AMD EPYC).", "Together these used 7.5 vCPU-hours."]}}